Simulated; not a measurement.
{"formula": "MnIn2CrO6", "space_group": "P1", "property": "magnetic ground state among collinear orders", "method": {"name": "r²SCAN+U (U = 1.7 eV on Mn and 1 eV on Cr)", "program": "dft", "known_error": "On oxides and halides with a U in our tests, it told rightly whether a magnet has a net moment or is an antiferromagnet in 158 of 184, missed measured ordered moments by 0.3 μB on average, and gave an order to 10 of 11 that really have none. Its competing phases and elements may have used one too. Put on one zero, their energies agreed within 0.13 meV per atom in nine of ten, but about one magnetic run in fifty ended in another state."}, "notes": ["The moments are spins alone, and a site's is that within a sphere whose radius is about 0.4 of its atom's shortest bond.", "A label such as O4 counts that element's sites, in the structure's order.", "In our tests on oxides, the gap in r²SCAN with a U missed measured ones by 0.5 eV on average, and was about as often too wide as too narrow."], "caution": "Some of these results are doubtful; see the notes after them.", "structure": {"cell": {"a": 5.188, "b": 5.301, "c": 5.442, "alpha": 62.46, "beta": 89.96, "gamma": 61.66}, "sites": [["Mn", "1a", 0, 0, 0], ["In", "1a", 0.2142, 0.5642, 0.6415], ["In", "1a", 0.721, 0.5556, 0.1481], ["Cr", "1a", 0.5043, 0.9905, 0.5088], ["O", "1a", 0.1333, 0.0825, 0.2853], ["O", "1a", 0.28, 0.0823, 0.7935], ["O", "1a", 0.3966, 0.4561, 0.3122], ["O", "1a", 0.6198, 0.5124, 0.7822], ["O", "1a", 0.7875, 0.8368, 0.2892], ["O", "1a", 0.881, 0.8354, 0.7958]], "relaxed_in": "r²SCAN+U (U = 1.7 eV on Mn and 1 eV on Cr)", "starting_structure": "a calculated one from the Alexandria database"}, "values": {"magnetic_order": "antiferromagnetic", "kind_of_order_is_decided_in_this_method": true, "net_moment_μB_per_formula_unit": 0.0, "site_moments_μB": {"Mn": [3.4, -3.4], "Cr": [2.39, -2.39], "O4": [0.06, -0.06]}, "list_of_orders": [{"order": "the ground state's order (spins opposed in none of the Cr–Mn pairs at 3.74 Å, all at 3.95 Å and all at 4.03 Å)", "energy_meV_per_magnetic_atom": -1.8}, {"order": "parallel spins", "energy_meV_per_magnetic_atom": 0}, {"order": "spins opposed in half of the Cr–Mn pairs at 3.74 Å, none at 3.95 Å and all at 4.03 Å", "energy_meV_per_magnetic_atom": 8.6}, {"order": "spins opposed in half of the Cr–Mn pairs at 3.74 Å, all at 3.95 Å and none at 4.03 Å", "energy_meV_per_magnetic_atom": 8.8}, {"order": "Cr opposed to Mn (spins opposed in all of the Cr–Mn pairs at 3.74 Å, all at 3.95 Å and all at 4.03 Å)", "energy_meV_per_magnetic_atom": 23}]}, "ground_state": {"method": "r²SCAN+U", "program": "dft", "energy_above_hull_meV_per_atom": 63}, "notes_on_the_results": {"notes": ["By their coarse meshes of k-points, the list's energies can be several meV off.", "Spins are parallel out to 3.78 Å, and opposed in all of the Cr–Mn pairs at 3.94 Å and in all at 4.02 Å. The spins form alternating (010) layers, 4.0 Å apart. The pairs that O bridges at over 140° are Cr–O–Mn at 3.74 Å (141°) and 3.78 Å (142°), all parallel; and Cr–O–Mn at 3.94 Å (142°) and 4.02 Å (142°), all opposed.", "This is the lowest state found from 16 collinear starts. The list's distances and energies, per Mn or Cr atom, are from rougher runs with fewer k-points, on the structure relaxed from parallel spins. With the two compared states relaxed and with the full k-points, this state lies 2.5 meV per Mn or Cr atom below parallel spins. The list leaves out further states, from +9.2 up.", "The electrons with a U may settle in several states, and this is the lowest that a search found in this cell."]}}